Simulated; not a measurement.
{"formula": "NaPtF6", "space_group": "R-3", "property": "relaxed structure and formation energy", "method": {"name": "r²SCAN", "program": "our DFT code", "known_error": "On oxides and halides in our tests, it missed measured formation enthalpies by 0.07 eV per atom and volumes by 1% on average. Its competing phases and elements may have used any of our builds. Put on one zero, their energies agreed within 0.13 meV per atom in nine of ten, but about one magnetic run in fifty ended in another state."}, "notes": ["A learned potential took the relaxation's first steps, and DFT finished it. No distortion of lower symmetry was looked for, except any that an order of spins or orbitals brings, so the crystal may be unstable against one.", "The values with spin–orbit coupling rest on a further run, with no atom moved and the spins started along c. All the others leave it out. In our tests on six compounds, our DFT code and VASP differed by 0.01 eV per atom on average in the coupling's effect on the formation energy.", "The hull is built from a list of measured and predicted phases of these elements, in the same method. Most of those were relaxed by a learned potential and then loosely by DFT, which in a few left the potential's cell as it was.", "In our tests the cohesive energies of 22 transition metals missed by 0.4 eV per atom on average, and a compound carries its elements' errors in proportion.", "The formation energy is relative to bcc Na, fcc Pt and F₂ molecules.", "Our list of phases has no other structure of this formula, so none was compared.", "Its two gaps alone don't show whether spin–orbit coupling has inverted the bands.", "Without a U, r²SCAN can turn an insulating oxide or halide with moments into a metal.", "The magnetic orders were compared without spin–orbit coupling, which is strong on Pt, and can change which is lowest.", "r²SCAN can give a metal moments that are too large, or that the real one lacks, and can choose the wrong order."], "caution": "Some of these results are doubtful; see the notes after them.", "values": {"formation_energy_eV_per_atom": -1.869, "energy_above_hull_meV_per_atom": 0, "cohesive_energy_eV_per_atom": 3.37, "band_gap_eV": 0.0, "states_at_fermi_level_per_eV_per_atom": 0.33, "unenhanced_sommerfeld_coefficient_mJ_per_K2_per_mol_of_atoms": 0.78, "density_g_per_cm3": 4.84, "volume_Å3_per_atom": 14.23, "magnetic_order": "ferromagnetic", "kind_of_order_is_decided_in_this_method": false, "net_moment_μB_per_formula_unit": 1.0, "formation_energy_with_spin_orbit_eV_per_atom": -1.912, "band_gap_with_spin_orbit_eV": 0.19, "dimensions_of_bonding": 3, "is_polar": false, "nearest_neighbours_Å": {"Pt–F": 1.9, "Na–F": 2.29}, "neighbours": {"Na": "6 F at 2.29 Å [NaF₆ octahedron]", "Pt": "6 F at 1.90 Å [PtF₆ octahedron]", "F": "1 Pt at 1.90 Å and 1 Na at 2.29 Å"}, "shortest_distances_of_other_pairs_Å": {"Na–Pt": 3.87}, "lowest_mixture_of_other_formulas": [{"formula": "Na2PtF6", "space_group": "P321", "share_of_atoms": 0.562, "formation_energy_eV_per_atom": -2.306, "structure_is_from": "the Materials Project"}, {"formula": "PtF6", "space_group": "Pnma", "share_of_atoms": 0.438, "formation_energy_eV_per_atom": -1.229, "structure_is_from": "the Materials Project"}], "energy_above_that_mixture_meV_per_atom": -34}, "structure": {"cell": {"a": 5.179, "c": 14.702}, "sites": [["Na", "3a", 0, 0, 0], ["Pt", "3b", 0, 0, 0.5], ["F", "18f", -0.0067, 0.293, 0.5757]], "relaxed_in": "r²SCAN", "before_relaxation": {"source": "a calculated one, made by putting other elements into a structure from the Materials Project or the Crystallography Open Database and relaxing it with the learned potential PET-OMat", "space_group": "R-3", "cell": {"a": 5.416, "c": 15.027}, "sites": [["Na", "3a", 0, 0, 0], ["Pt", "3b", 0, 0, 0.5], ["F", "18f", 0.0158, 0.2962, 0.5746]]}}, "notes_on_the_results": {"notes": ["The states at the Fermi level are averaged over about 0.1 eV. Its bands overlap so little that this average may be what gives it most of them, so they and the Sommerfeld coefficient are only rough.", "Through its 6 F, Na shares corners with 6 Pt. Through its 6 F, Pt shares corners with 6 Na.", "The relaxed crystal is itself among the listed phases, one built by analogy with a form of LiPtF₆.", "The magnetic order is undecided, since the lowest states are too close to rank with confidence.", "The Pt ions lie on a symmetry axis and, by a rough count from the net moment, may have their d level partly filled. Uniform strains that split it led to no clearly lower state, but no run started from a Jahn–Teller distortion that alternates from ion to ion. So r²SCAN could have missed a gap that needs such a distortion, or an order of the orbitals or charges.", "Any gap is under 0.05 eV, as the valence and conduction bands touch or nearly do.", "Spin–orbit coupling takes its largest spin moment from 0.39 to 0.21 μB."]}, "run_times": {"relaxation_and_ground_state": ["The learned potential PET-MAD, first guess at the structure, which DFT may not use (8 atoms): 18 s on 4 vCPUs (AMD EPYC).", "Our DFT code, r²SCAN single point, 7 runs (8 atoms): from 5 s (245 k-points, light settings) to 22 s (320 k-points, spin-polarised, light settings) on 4 vCPUs, summing to 71 s.", "Our DFT code, r²SCAN single point, 7 runs (spin-polarised): from 6 s (16 atoms, 196 k-points, light settings) to 22 s (16 atoms, 400 k-points) on 16 vCPUs, summing to 78 s.", "Our DFT code, r²SCAN relaxation (8 atoms, 432 k-points, spin-polarised, 6 steps): 14 s on 16 vCPUs (Intel Xeon).", "Our DFT code, r²SCAN single point with band energies, 2 runs (8 atoms, 800 k-points, spin-polarised): 8 s (bands at 38 k-points) and 28 s (bands at 350 k-points) on 16 vCPUs.", "Our DFT code, r²SCAN single point with density of states (8 atoms, 196 k-points, 1,568-point k-mesh for the density of states, spin-polarised): 9 s on 16 vCPUs (AMD EPYC).", "Our DFT code, r²SCAN+SOC single point with density of states (8 atoms, 196 k-points, 1,568-point k-mesh for the density of states): 56 s on 16 vCPUs (AMD EPYC).", "Our DFT code, r²SCAN+SOC single point with band energies, 2 runs (8 atoms, 196 k-points): 10 s (bands at 15 k-points) and 11 s (with a search for the band edges over many further k-points) on 16 vCPUs (AMD EPYC).", "Together these used 63 vCPU-minutes."]}}